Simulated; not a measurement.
{"material": "amorphous SiO₂/largely crystalline HfO₂ with an oxide layer of 50% Ga and 50% Gd", "family": "dipole layers between amorphous silica and largely crystalline hafnia", "design": {"dopant": "Ga", "codopant": "Gd", "share": 50}, "added_cations_1e14_per_cm2": {"Ga": 3.63, "Gd": 3.63}, "method": "Learned potentials made this structure. NEP89 quenched the two films, and PET-MAD relaxed them, and then, with every mass set to 25 u, melted the middle of the stack at 5000 K, held it at 3200 K for 4.5 ps, cooled it to 1400 K in 9 ps and then to 100 K, and relaxed it. r²SCAN in VASP at 420 eV (PAW, Γ point, dipole correction) then relaxed it for up to 12 steps, towards 0.12 eV/Å. Atoms tagged 0 stayed where the potentials put them, and those tagged 2 moved as one body. A threshold shift is the vacuum step of a blank, which is the same stack with a layer of HfO₂, less this stack's. The learned potential is poor for open 4f shells, so it melted Y in place of Gd, and only the DFT relaxation tells the two apart. There Gd is trivalent, with its 4f electrons held in the core, so their levels are left out of the gap. Our DFT code has no PAW file of Eu, Gd or Yb with 4f in the core, so VASP calculated these cells. The undoped ones are our DFT code's.", "check_against_measurements": "This method missed its check: for six elements, differences between mean shifts were 0.32 V off, where 0.25 was allowed and predicting no change gives 0.44. That supports a large change's direction, and not its size. The other quantities are unchecked. No measured shift was compared for Ga. Measured with Gd alone, in other stacks: about −0.35 V from a cap of unknown dose, though +0.11 V without the gate's silicon overlayer (Caraveo-Frescas et al., Applied Physics Letters, 2012).", "limits": "There is no silicon channel, gate metal or fixed charge, and the layer was put at the interface by hand. The potentials have no explicit long-range electrostatics. PET-MAD's energies favour large dipoles more than r²SCAN's do, so it probably exaggerates differences between layers. The slab's free faces can set its gap. The melt's height is fixed by an assumed volume for each oxide, which the added thickness mostly repeats.", "note": "This is one small glass. Its step scatters from glass to glass by 0.6 to 1.2 V, depending on the layer, so only the mean of many is a prediction. A state's shares are of its weight inside VASP's PAW spheres, and another division would give other shares.", "zero_of_the_shifts": "The blank only adds HfO₂ to HfO₂, which should shift nothing, yet its vacuum step lies 0.26 ± 0.05 V from that of the stack with no layer, for an unknown cause. So the zero of these shifts is unsure by about that much, and those from the blank were mostly more negative than the measured ones. This layer's mean shift is negative from the blank and positive from the stack with no layer, so the calculation doesn't show which way it moves a threshold.", "threshold_shift_of_all_cells_V": {"mean": -0.247, "standard_error": 0.072, "cells": 127, "mean_from_the_stack_with_no_layer": 0.017}, "r2SCAN": {"vacuum_step_hafnia_less_silica_eV": -0.787, "slab_gap_eV": 4.265, "highest_filled_state_shares": {"O": 0.94, "Si": 0.0, "Hf": 0.06, "Ga": 0.0, "Gd": 0.0}, "lowest_empty_state_shares": {"O": 0.22, "Si": 0.01, "Hf": 0.6, "Ga": 0.12, "Gd": 0.06}, "threshold_shift_V": -0.89, "largest_force_left_eV_per_angstrom": 0.193, "dopants": {"Ga": {"effective_coordination_number": 3.96, "oxygen_bond_angstrom": 1.856, "share_of_its_oxygens_on_Si": 0.15, "share_of_its_oxygens_on_Hf": 0.69}, "Gd": {"effective_coordination_number": 5.0, "oxygen_bond_angstrom": 2.292, "share_of_its_oxygens_on_Si": 0.3, "share_of_its_oxygens_on_Hf": 0.7}}, "Si_O_Si_bridges": 43, "oxygens_on_one_Si": 10, "O_O_bonds": 0}, "structure_from_the_learned_potentials": {"cell_angstrom": [10.5, 10.5, 29.0], "elements": "O O O O Si O O Si Si Si O O Si O O O O Si Si O O O O O Si Si O Si O O O O O Si Si Si O Si Si Si Si O O O O O O Si O O O O O O O O O O Si Si Si O O Si O O Si O O O Si O O O Hf O O Hf O O O Hf O O Hf O Hf Hf O O O O Hf Hf Hf O O O Hf Hf O O O O O O O Hf Hf Hf Hf O O Hf Hf O O O O Hf O O Hf Hf O Hf O Hf O O O Hf O O O O O O Hf O O O O O Ga O Gd O Ga O O Ga O O Gd O O O Ga Gd O O O Gd", "tags": "01001011111001110110111010011010100000000111001001101010000100000110111021211212122221222112111221122222221111111222111112112112121212122222121111111111111111111111", "positions_angstrom": [[6.782, 2.084, 7.571], [8.645, 8.775, 10.86], [2.41, 1.189, 8.368], [6.141, 0.869, 5.331], [4.396, 6.595, 13.731], [6.708, 7.78, 6.6], [6.983, 6.846, 10.44], [10.37, 1.006, 11.551], [9.76, 4.923, 9.745], [9.01, 9.004, 12.451], [0.617, 6.392, 14.813], [4.824, 8.987, 5.452], [7.979, 6.825, 7.018], [6.41, 0.611, 15.946], [4.597, 6.343, 9.859], [2.906, 6.157, 13.192], [10.348, 5.186, 8.253], [2.403, 0.409, 9.802], [8.431, 7.43, 9.974], [9.706, 1.882, 7.974], [1.297, 0.986, 10.806], [10.095, 10.217, 12.464], [9.576, 6.404, 10.404], [5.014, 4.557, 7.768], [5.234, 0.031, 10.996], [10.426, 5.354, 6.638], [1.465, 5.712, 6.186], [10.365, 3.882, 12.39], [2.135, 9.356, 9.402], [2.702, 5.34, 8.464], [0.247, 4.201, 10.833], [10.083, 3.88, 6.081], [10.23, 2.271, 12.512], [9.359, 0.531, 8.808], [7.016, 2.098, 5.958], [4.957, 0.007, 6.059], [5.346, 5.989, 5.51], [6.513, 0.741, 8.428], [1.21, 9.049, 8.092], [5.143, 7.518, 6.119], [9.977, 2.309, 6.427], [8.366, 4.143, 9.684], [8.466, 6.261, 14.9], [2.643, 5.146, 15.507], [9.336, 6.486, 6.142], [7.905, 10.429, 8.447], [5.408, 8.964, 10.606], [2.366, 6.455, 7.337], [0.948, 1.643, 6.092], [5.65, 0.522, 12.454], [6.136, 1.066, 9.972], [7.331, 5.355, 7.207], [5.192, 7.116, 12.408], [8.602, 1.874, 5.618], [4.398, 3.706, 10.069], [1.222, 7.476, 7.882], [6.362, 3.542, 5.558], [3.753, 7.246, 6.982], [2.174, 0.802, 6.772], [5.475, 7.316, 10.817], [5.979, 4.816, 6.488], [10.334, 9.829, 8.367], [5.356, 10.391, 7.657], [4.13, 4.898, 9.085], [1.809, 9.721, 6.744], [5.264, 5.306, 14.328], [1.786, 5.497, 14.156], [3.577, 0.885, 5.952], [9.278, 1.018, 10.342], [9.706, 3.246, 15.927], [9.752, 7.205, 14.536], [8.545, 7.534, 8.337], [7.742, 5.297, 21.842], [8.167, 4.368, 18.659], [2.49, 6.416, 22.139], [2.527, 6.603, 20.007], [2.396, 1.28, 19.998], [9.492, 1.165, 22.14], [7.537, 1.67, 17.942], [7.74, 7.823, 21.65], [7.793, 9.356, 17.896], [4.24, 3.832, 23.239], [4.232, 2.576, 21.656], [5.991, 7.789, 23.602], [2.49, 1.167, 22.14], [2.897, 8.902, 18.799], [5.993, 6.415, 22.134], [4.24, 9.082, 23.237], [2.493, 4.982, 23.669], [7.452, 6.695, 17.617], [9.725, 8.351, 15.716], [0.738, 7.823, 21.653], [7.653, 7.84, 19.253], [0.178, 9.972, 16.729], [7.712, 2.695, 19.608], [5.994, 4.981, 23.662], [0.739, 2.573, 21.658], [4.577, 2.413, 14.438], [6.124, 0.128, 18.201], [5.992, 1.165, 22.139], [9.492, 2.538, 23.61], [2.488, 7.789, 23.608], [5.991, 10.229, 23.665], [2.492, 10.231, 23.666], [4.24, 0.05, 21.846], [7.74, 2.573, 21.654], [4.144, 7.679, 14.914], [6.166, 5.124, 18.035], [8.043, 2.044, 16.024], [2.658, 5.243, 17.792], [4.321, 7.811, 19.601], [4.484, 1.393, 17.907], [5.895, 9.072, 19.552], [0.741, 9.078, 23.237], [7.742, 9.077, 23.235], [9.492, 10.228, 23.667], [2.559, 2.594, 15.976], [0.576, 1.341, 17.544], [6.068, 6.491, 19.859], [7.358, 4.578, 14.055], [1.549, 7.12, 17.53], [7.742, 0.048, 21.848], [4.114, 2.486, 19.544], [3.289, 8.24, 16.694], [9.49, 7.786, 23.605], [1.007, 7.846, 19.376], [2.977, 4.007, 19.23], [7.743, 3.831, 23.235], [9.578, 7.129, 19.635], [9.49, 4.98, 23.664], [6.047, 1.274, 20.018], [0.742, 3.83, 23.242], [0.794, 4.497, 17.573], [5.99, 2.54, 23.607], [0.282, 9.65, 18.745], [0.742, 0.046, 21.847], [0.743, 5.295, 21.848], [2.49, 2.54, 23.612], [9.493, 6.414, 22.135], [4.232, 7.825, 21.652], [9.484, 1.516, 20.014], [4.24, 5.299, 21.847], [7.226, 4.209, 16.163], [4.54, 4.332, 17.067], [4.064, 3.918, 15.347], [9.006, 4.566, 12.916], [7.499, 9.236, 15.596], [7.793, 9.204, 13.464], [0.891, 2.9, 16.609], [1.125, 4.269, 13.362], [9.155, 0.378, 15.79], [5.914, 2.124, 13.248], [4.848, 9.414, 16.946], [6.326, 3.714, 12.356], [9.235, 5.235, 16.976], [9.84, 7.712, 13.018], [5.836, 3.722, 19.435], [4.283, 6.71, 17.844], [0.662, 1.014, 19.393], [3.916, 0.866, 15.93], [2.079, 9.792, 16.048], [3.755, 0.51, 10.631], [7.477, 2.513, 14.172], [6.526, 3.42, 10.279]]}, "structure_after_r2SCAN": {"cell_angstrom": [10.5, 10.5, 29.0], "elements": "O O O O Si O O Si Si Si O O Si O O O O Si Si O O O O O Si Si O Si O O O O O Si Si Si O Si Si Si Si O O O O O O Si O O O O O O O O O O Si Si Si O O Si O O Si O O O Si O O O Hf O O Hf O O O Hf O O Hf O Hf Hf O O O O Hf Hf Hf O O O Hf Hf O O O O O O O Hf Hf Hf Hf O O Hf Hf O O O O Hf O O Hf Hf O Hf O Hf O O O Hf O O O O O O Hf O O O O O Ga O Gd O Ga O O Ga O O Gd O O O Ga Gd O O O Gd", "tags": "01001011111001110110111010011010100000000111001001101010000100000110111021211212122221222112111221122222221111111222111112112112121212122222121111111111111111111111", "positions_angstrom": [[6.782, 2.084, 7.571], [8.746, 8.65, 10.894], [2.41, 1.189, 8.368], [6.141, 0.869, 5.331], [4.645, 6.415, 13.653], [6.708, 7.78, 6.6], [7.033, 6.749, 10.37], [10.429, 0.914, 11.534], [9.822, 4.831, 9.745], [9.226, 8.825, 12.462], [0.789, 5.976, 14.736], [4.824, 8.987, 5.452], [7.979, 6.825, 7.018], [6.863, 0.162, 15.879], [4.631, 6.35, 9.782], [3.139, 5.952, 13.179], [10.348, 5.186, 8.253], [2.452, 0.388, 9.797], [8.492, 7.348, 9.967], [9.706, 1.882, 7.974], [1.347, 0.98, 10.782], [10.235, 10.096, 12.414], [9.616, 6.305, 10.405], [5.014, 4.557, 7.768], [5.297, -0.048, 10.964], [10.426, 5.354, 6.638], [1.465, 5.712, 6.186], [10.532, 3.75, 12.36], [2.156, 9.346, 9.385], [2.702, 5.34, 8.464], [0.34, 4.094, 10.789], [10.083, 3.88, 6.081], [10.273, 2.159, 12.508], [9.359, 0.531, 8.808], [7.016, 2.098, 5.958], [4.957, 0.007, 6.059], [5.346, 5.989, 5.51], [6.513, 0.741, 8.428], [1.21, 9.049, 8.092], [5.143, 7.518, 6.119], [9.977, 2.309, 6.427], [8.445, 4.039, 9.659], [8.61, 6.213, 14.778], [2.906, 4.799, 15.427], [9.336, 6.486, 6.142], [7.905, 10.429, 8.447], [5.495, 8.916, 10.486], [2.366, 6.455, 7.337], [0.948, 1.643, 6.092], [5.81, 0.34, 12.421], [6.131, 1.059, 9.964], [7.331, 5.355, 7.207], [5.278, 7.077, 12.31], [8.602, 1.874, 5.618], [4.367, 3.719, 10.089], [1.222, 7.476, 7.882], [6.362, 3.542, 5.558], [3.753, 7.246, 6.982], [2.174, 0.802, 6.772], [5.545, 7.281, 10.736], [5.979, 4.816, 6.488], [10.334, 9.829, 8.367], [5.356, 10.391, 7.657], [4.13, 4.898, 9.085], [1.809, 9.721, 6.744], [5.63, 5.222, 14.193], [2.05, 5.182, 14.091], [3.577, 0.885, 5.952], [9.305, 0.956, 10.356], [10.035, 2.973, 15.912], [10.032, 6.953, 14.44], [8.545, 7.534, 8.337], [8.248, 4.889, 21.643], [8.603, 4.128, 18.572], [2.996, 6.008, 21.94], [3.006, 6.174, 19.794], [2.921, 0.868, 19.826], [9.998, 0.756, 21.941], [8.022, 1.388, 17.762], [8.245, 7.415, 21.451], [8.342, 9.081, 17.828], [4.746, 3.424, 23.04], [4.738, 2.168, 21.457], [6.496, 7.38, 23.403], [2.995, 0.759, 21.941], [3.328, 8.537, 18.753], [6.498, 6.006, 21.935], [4.745, 8.673, 23.038], [2.998, 4.574, 23.47], [7.812, 6.498, 17.469], [10.096, 7.988, 15.72], [1.243, 7.414, 21.454], [8.14, 7.533, 19.143], [0.54, 9.626, 16.66], [8.185, 2.398, 19.428], [6.499, 4.572, 23.464], [1.244, 2.165, 21.459], [4.979, 2.136, 14.458], [6.626, -0.178, 18.052], [6.497, 0.757, 21.94], [9.997, 2.129, 23.412], [2.994, 7.381, 23.409], [6.496, 9.821, 23.466], [2.997, 9.823, 23.468], [4.746, -0.358, 21.648], [8.246, 2.164, 21.456], [4.442, 7.493, 14.847], [6.574, 4.824, 17.844], [8.512, 1.584, 15.833], [3.061, 4.934, 17.966], [4.866, 7.52, 19.435], [4.96, 1.034, 17.736], [6.416, 8.762, 19.434], [1.246, 8.67, 23.039], [8.247, 8.669, 23.037], [9.997, 9.819, 23.468], [2.868, 2.138, 15.871], [0.957, 0.992, 17.453], [6.542, 6.167, 19.725], [7.569, 4.442, 14.082], [1.96, 6.79, 17.437], [8.247, -0.36, 21.65], [4.611, 2.136, 19.367], [3.651, 7.885, 16.656], [9.995, 7.378, 23.406], [1.474, 7.535, 19.269], [3.346, 3.574, 19.279], [8.248, 3.423, 23.036], [10.05, 6.753, 19.424], [9.995, 4.572, 23.466], [6.552, 0.944, 19.837], [1.247, 3.421, 23.043], [1.241, 4.157, 17.57], [6.495, 2.132, 23.408], [0.728, 9.302, 18.677], [1.247, -0.362, 21.648], [1.248, 4.887, 21.65], [2.995, 2.132, 23.413], [9.998, 6.006, 21.937], [4.738, 7.417, 21.454], [9.941, 1.161, 19.856], [4.745, 4.891, 21.649], [7.526, 4.11, 16.123], [4.805, 3.98, 17.074], [4.178, 3.452, 15.42], [9.252, 4.506, 12.963], [7.724, 8.545, 15.646], [8.041, 8.909, 13.524], [1.237, 2.582, 16.568], [1.405, 4.001, 13.218], [9.667, 0.047, 15.584], [6.27, 1.916, 13.204], [5.309, 8.979, 16.941], [6.59, 3.521, 12.334], [9.705, 5.025, 16.935], [10.196, 7.592, 12.974], [6.298, 3.379, 19.221], [4.733, 6.363, 17.728], [1.148, 0.674, 19.287], [4.351, 0.408, 15.78], [2.449, 9.418, 16.026], [3.801, 0.42, 10.654], [7.787, 2.341, 14.155], [6.537, 3.423, 10.237]]}, "run_times": ["melt and quench of 2 cells with the learned potential PET-MAD, 64 runs (164 atoms): 2,057 to 6,006 s each on 4 vCPUs (AMD EPYC, Intel Xeon).", "r²SCAN relaxation in VASP, 128 runs (164 atoms): 803 to 10,857 s each on 16 vCPUs (AMD EPYC, Intel Xeon).", "HSE06 single point in VASP, 4 runs (164 atoms): 1,574 to 2,315 s each on 16 vCPUs (AMD EPYC, Intel Xeon)."]}